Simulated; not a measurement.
{"series": "Oxygen vacancies in whole cells of amorphous In–Ga–Zn oxides in which Zn is 1/4 of the cations", "what_changes": "how much of the rest is Ga, in place of In, and the rate of cooling where the members' names differ in it", "about": "These values are gathered from the members' own records, and the series may have further members that aren't given here. A pair of members is compared in the methods that have both. The methods disagree on it if two put it in opposite orders, each by more than any stated margin, and it's otherwise too close to tell if one is within that margin. Signs are counted likewise. A percentage is null where the mean size is within the margin. Agreement between methods doesn't show that they're right.", "quantities": [{"quantity": "the mean over cells of the level (+2/0) between a cell's lowest forms, from the conduction edge, in eV", "methods_and_checks": ["Plane-wave PAW DFT, in periodic amorphous cells of about 72 metal atoms that a learned potential quenched and r²SCAN relaxed. r²SCAN found the structures, and the hybrids are single points there. DD-PBE0 has 1/ε∞ of exact exchange, and HISS is a double range-separated hybrid. \"HSE06, relaxed\" is no single point, but has each structure converged again in HSE06. The hybrids ran only at each cell's weightiest sites and saddles, of which there are mostly 10 to 25. The ionised vacancy's lowest site is the lowest of a search with a short anneal, net of any lasting gain that was found in the glass, and without changes that span the cell, which can lie lower. A neutral form counts only if it keeps its electrons, though one that gives them to the conduction band may lie lower. The methods share their cells, so they can agree on a difference that is only the cells' scatter, and the margin is only about one standard error of a difference. A formation energy has the Fermi level at the same method's conduction edge, with the atoms at rest, counts O from ½O₂ and H from ½H₂, and has Kumagai and Oba's correction for a charge's images, as the mean over the cell's converged structures at that charge. The level is the Fermi level at which the lowest forms that were found at the two charges tie, wherever they lie in the cell. It's counted from that edge, so one in the gap is negative. We found no measured thermodynamic level or formation energy of this defect in an amorphous film, so those and their trends with composition are unchecked. In crystalline ZnO, each method makes the vacancy deep, with no stable +1 charge, as is observed. Its filled level's depth there was 32% (1.0 eV) less than its absorption peak's energy in HSE06, which misses our bar of 0.8 eV, and 9 to 11% less in DD-PBE0 and HISS. With no bar set, 53 neutral vacancies' filled levels in amorphous InGaZnO₄ were compared with the mean optical depths of states in two sorts of transistor, which were put down to vacancies only by comparison with DFT. On average HSE06's were 17 and 31% too shallow, DD-PBE0's 36 and 13% too deep, and HISS's within 15%. HSE06's gap of amorphous InGaZnO₄ is 21% under measured ones, and DD-PBE0's and HISS's are 8 to 9% over."], "members": [{"member": "In:Ga:Zn = 2:1:1, cooled at 10 K/ps", "note": "8 cells have it, and the standard error is about 0.06.", "r²SCAN": 0.47, "HSE06": 0.28, "DD-PBE0": -0.08, "HISS": 0.02, "HSE06, relaxed": 0.24}, {"member": "In:Ga:Zn = 1:2:1, cooled at 10 K/ps", "note": "8 cells have it, and the standard error is about 0.07.", "r²SCAN": 0.29, "HSE06": 0.07, "DD-PBE0": -0.36, "HISS": -0.22, "HSE06, relaxed": 0.02}], "agreement": {"margin": 0.09, "all methods": {"on_each_member's_sign": {"agree": 0, "disagree": 1, "too_close_to_tell": 1}, "on_each_pair's_order": {"agree": 1, "disagree": 0}}, "HSE06 against r²SCAN": {"on_each_member's_sign": {"agree": 1, "disagree": 0, "too_close_to_tell": 1}, "on_each_pair's_order": {"agree": 1, "disagree": 0}, "mean_difference": -0.205, "mean_absolute_difference_as_percent_of_the_mean_size": 53.9, "mean_absolute_difference_in_changes_between_members_as_percent_of_their_mean_size": 16.7}, "DD-PBE0 against r²SCAN": {"on_each_member's_sign": {"agree": 0, "disagree": 1, "too_close_to_tell": 1}, "on_each_pair's_order": {"agree": 1, "disagree": 0}, "mean_difference": -0.6, "mean_absolute_difference_as_percent_of_the_mean_size": 157.9, "mean_absolute_difference_in_changes_between_members_as_percent_of_their_mean_size": 55.6}, "HISS against r²SCAN": {"on_each_member's_sign": {"agree": 0, "disagree": 1, "too_close_to_tell": 1}, "on_each_pair's_order": {"agree": 1, "disagree": 0}, "mean_difference": -0.48, "mean_absolute_difference_as_percent_of_the_mean_size": 126.3, "mean_absolute_difference_in_changes_between_members_as_percent_of_their_mean_size": 33.3}, "HSE06, relaxed against r²SCAN": {"on_each_member's_sign": {"agree": 1, "disagree": 0, "too_close_to_tell": 1}, "on_each_pair's_order": {"agree": 1, "disagree": 0}, "mean_difference": -0.25, "mean_absolute_difference_as_percent_of_the_mean_size": 65.8, "mean_absolute_difference_in_changes_between_members_as_percent_of_their_mean_size": 22.2}}}, {"quantity": "the mean over cells of a cell's lowest formation energy at charge +2, with the Fermi level at the conduction edge, in eV", "methods_and_checks": ["Plane-wave PAW DFT, in periodic amorphous cells of about 72 metal atoms that a learned potential quenched and r²SCAN relaxed. r²SCAN found the structures, and the hybrids are single points there. DD-PBE0 has 1/ε∞ of exact exchange, and HISS is a double range-separated hybrid. \"HSE06, relaxed\" is no single point, but has each structure converged again in HSE06. The hybrids ran only at each cell's weightiest sites and saddles, of which there are mostly 10 to 25. The ionised vacancy's lowest site is the lowest of a search with a short anneal, net of any lasting gain that was found in the glass, and without changes that span the cell, which can lie lower. A neutral form counts only if it keeps its electrons, though one that gives them to the conduction band may lie lower. The methods share their cells, so they can agree on a difference that is only the cells' scatter, and the margin is only about one standard error of a difference. A formation energy has the Fermi level at the same method's conduction edge, with the atoms at rest, counts O from ½O₂ and H from ½H₂, and has Kumagai and Oba's correction for a charge's images, as the mean over the cell's converged structures at that charge. The level is the Fermi level at which the lowest forms that were found at the two charges tie, wherever they lie in the cell. It's counted from that edge, so one in the gap is negative. We found no measured thermodynamic level or formation energy of this defect in an amorphous film, so those and their trends with composition are unchecked. In crystalline ZnO, each method makes the vacancy deep, with no stable +1 charge, as is observed. Its filled level's depth there was 32% (1.0 eV) less than its absorption peak's energy in HSE06, which misses our bar of 0.8 eV, and 9 to 11% less in DD-PBE0 and HISS. With no bar set, 53 neutral vacancies' filled levels in amorphous InGaZnO₄ were compared with the mean optical depths of states in two sorts of transistor, which were put down to vacancies only by comparison with DFT. On average HSE06's were 17 and 31% too shallow, DD-PBE0's 36 and 13% too deep, and HISS's within 15%. HSE06's gap of amorphous InGaZnO₄ is 21% under measured ones, and DD-PBE0's and HISS's are 8 to 9% over."], "members": [{"member": "In:Ga:Zn = 2:1:1, cooled at 10 K/ps", "note": "8 cells have it, and the standard error is about 0.05.", "r²SCAN": 1.63, "HSE06": 1.77, "DD-PBE0": 2.52, "HISS": 2.66, "HSE06, relaxed": 1.86}, {"member": "In:Ga:Zn = 1:2:1, cooled at 10 K/ps", "note": "8 cells have it, and the standard error is about 0.10.", "r²SCAN": 2.16, "HSE06": 2.38, "DD-PBE0": 3.31, "HISS": 3.3, "HSE06, relaxed": 2.45}], "agreement": {"margin": 0.14, "all methods": {"on_each_member's_sign": {"agree": 2, "disagree": 0}, "on_each_pair's_order": {"agree": 1, "disagree": 0}}, "HSE06 against r²SCAN": {"on_each_member's_sign": {"agree": 2, "disagree": 0}, "on_each_pair's_order": {"agree": 1, "disagree": 0}, "mean_difference": 0.18, "mean_absolute_difference_as_percent_of_the_mean_size": 9.5, "mean_absolute_difference_in_changes_between_members_as_percent_of_their_mean_size": 15.1}, "DD-PBE0 against r²SCAN": {"on_each_member's_sign": {"agree": 2, "disagree": 0}, "on_each_pair's_order": {"agree": 1, "disagree": 0}, "mean_difference": 1.02, "mean_absolute_difference_as_percent_of_the_mean_size": 53.8, "mean_absolute_difference_in_changes_between_members_as_percent_of_their_mean_size": 49.1}, "HISS against r²SCAN": {"on_each_member's_sign": {"agree": 2, "disagree": 0}, "on_each_pair's_order": {"agree": 1, "disagree": 0}, "mean_difference": 1.08, "mean_absolute_difference_as_percent_of_the_mean_size": 57.3, "mean_absolute_difference_in_changes_between_members_as_percent_of_their_mean_size": 20.8}, "HSE06, relaxed against r²SCAN": {"on_each_member's_sign": {"agree": 2, "disagree": 0}, "on_each_pair's_order": {"agree": 1, "disagree": 0}, "mean_difference": 0.26, "mean_absolute_difference_as_percent_of_the_mean_size": 13.7, "mean_absolute_difference_in_changes_between_members_as_percent_of_their_mean_size": 11.3}}}, {"quantity": "the mean over cells of a cell's lowest formation energy at charge 0, with the Fermi level at the conduction edge, in eV", "methods_and_checks": ["Plane-wave PAW DFT, in periodic amorphous cells of about 72 metal atoms that a learned potential quenched and r²SCAN relaxed. r²SCAN found the structures, and the hybrids are single points there. DD-PBE0 has 1/ε∞ of exact exchange, and HISS is a double range-separated hybrid. \"HSE06, relaxed\" is no single point, but has each structure converged again in HSE06. The hybrids ran only at each cell's weightiest sites and saddles, of which there are mostly 10 to 25. The ionised vacancy's lowest site is the lowest of a search with a short anneal, net of any lasting gain that was found in the glass, and without changes that span the cell, which can lie lower. A neutral form counts only if it keeps its electrons, though one that gives them to the conduction band may lie lower. The methods share their cells, so they can agree on a difference that is only the cells' scatter, and the margin is only about one standard error of a difference. A formation energy has the Fermi level at the same method's conduction edge, with the atoms at rest, counts O from ½O₂ and H from ½H₂, and has Kumagai and Oba's correction for a charge's images, as the mean over the cell's converged structures at that charge. The level is the Fermi level at which the lowest forms that were found at the two charges tie, wherever they lie in the cell. It's counted from that edge, so one in the gap is negative. We found no measured thermodynamic level or formation energy of this defect in an amorphous film, so those and their trends with composition are unchecked. In crystalline ZnO, each method makes the vacancy deep, with no stable +1 charge, as is observed. Its filled level's depth there was 32% (1.0 eV) less than its absorption peak's energy in HSE06, which misses our bar of 0.8 eV, and 9 to 11% less in DD-PBE0 and HISS. With no bar set, 53 neutral vacancies' filled levels in amorphous InGaZnO₄ were compared with the mean optical depths of states in two sorts of transistor, which were put down to vacancies only by comparison with DFT. On average HSE06's were 17 and 31% too shallow, DD-PBE0's 36 and 13% too deep, and HISS's within 15%. HSE06's gap of amorphous InGaZnO₄ is 21% under measured ones, and DD-PBE0's and HISS's are 8 to 9% over."], "members": [{"member": "In:Ga:Zn = 2:1:1, cooled at 10 K/ps", "note": "8 cells have it, and the standard error is about 0.09.", "r²SCAN": 2.57, "HSE06": 2.34, "DD-PBE0": 2.37, "HISS": 2.7, "HSE06, relaxed": 2.34}, {"member": "In:Ga:Zn = 1:2:1, cooled at 10 K/ps", "note": "8 cells have it, and the standard error is about 0.06.", "r²SCAN": 2.75, "HSE06": 2.53, "DD-PBE0": 2.6, "HISS": 2.86, "HSE06, relaxed": 2.49}], "agreement": {"margin": 0.13, "all methods": {"on_each_member's_sign": {"agree": 2, "disagree": 0}, "on_each_pair's_order": {"agree": 1, "disagree": 0}}, "HSE06 against r²SCAN": {"on_each_member's_sign": {"agree": 2, "disagree": 0}, "on_each_pair's_order": {"agree": 1, "disagree": 0}, "mean_difference": -0.225, "mean_absolute_difference_as_percent_of_the_mean_size": 8.5, "mean_absolute_difference_in_changes_between_members_as_percent_of_their_mean_size": 5.6}, "DD-PBE0 against r²SCAN": {"on_each_member's_sign": {"agree": 2, "disagree": 0}, "on_each_pair's_order": {"agree": 1, "disagree": 0}, "mean_difference": -0.175, "mean_absolute_difference_as_percent_of_the_mean_size": 6.6, "mean_absolute_difference_in_changes_between_members_as_percent_of_their_mean_size": 27.8}, "HISS against r²SCAN": {"on_each_member's_sign": {"agree": 2, "disagree": 0}, "on_each_pair's_order": {"agree": 1, "disagree": 0}, "mean_difference": 0.12, "mean_absolute_difference_as_percent_of_the_mean_size": 4.5, "mean_absolute_difference_in_changes_between_members_as_percent_of_their_mean_size": 11.1}, "HSE06, relaxed against r²SCAN": {"on_each_member's_sign": {"agree": 2, "disagree": 0}, "on_each_pair's_order": {"agree": 1, "disagree": 0}, "mean_difference": -0.245, "mean_absolute_difference_as_percent_of_the_mean_size": 9.2, "mean_absolute_difference_in_changes_between_members_as_percent_of_their_mean_size": 16.7}}}, {"quantity": "the mean over cells of the long-range barrier at charge +2, in eV", "methods_and_checks": ["Plane-wave PAW DFT, in periodic amorphous cells of about 72 metal atoms that a learned potential quenched and r²SCAN relaxed. r²SCAN found the structures, and the hybrids are single points there. DD-PBE0 has 1/ε∞ of exact exchange, and HISS is a double range-separated hybrid. \"HSE06, relaxed\" is no single point, but has each structure converged again in HSE06. The hybrids ran only at each cell's weightiest sites and saddles, of which there are mostly 10 to 25. The ionised vacancy's lowest site is the lowest of a search with a short anneal, net of any lasting gain that was found in the glass, and without changes that span the cell, which can lie lower. A neutral form counts only if it keeps its electrons, though one that gives them to the conduction band may lie lower. The methods share their cells, so they can agree on a difference that is only the cells' scatter, and the margin is only about one standard error of a difference. D is the diffusivity of one defect of charge +2 on a cell's network of hops, and the barrier is that of the lowest way across it. D is the vacancy's, as the net flow of O that it carries, and not a tracer's. D at the edge is for the Fermi level at the conduction edge, if the ionised vacancy freely becomes the cell's lowest neutral one, which is assumed not to move. That one's hops would raise it, and a lower neutral form would lower it. It leaves out the charge +1, and the change in vibrations between those two. We found no measured barrier or rate that is known to be this defect's, so these values are unchecked. Models of films' anneals and transistors' drift that were built on like calculations have missed their tests against measurements."], "members": [{"member": "In:Ga:Zn = 2:1:1, cooled at 10 K/ps", "note": "8 cells have it, and the standard error is about 0.07.", "r²SCAN": 1.32, "HSE06": 1.34, "DD-PBE0": 1.35, "HISS": 1.51, "HSE06, relaxed": 1.33}, {"member": "In:Ga:Zn = 1:2:1, cooled at 10 K/ps", "note": "8 cells have it, and the standard error is about 0.08.", "r²SCAN": 1.52, "HSE06": 1.56, "DD-PBE0": 1.57, "HISS": 1.67, "HSE06, relaxed": 1.56}], "agreement": {"margin": 0.11, "all methods": {"on_each_member's_sign": {"agree": 2, "disagree": 0}, "on_each_pair's_order": {"agree": 1, "disagree": 0}}, "HSE06 against r²SCAN": {"on_each_member's_sign": {"agree": 2, "disagree": 0}, "on_each_pair's_order": {"agree": 1, "disagree": 0}, "mean_difference": 0.03, "mean_absolute_difference_as_percent_of_the_mean_size": 2.1, "mean_absolute_difference_in_changes_between_members_as_percent_of_their_mean_size": 10.0}, "DD-PBE0 against r²SCAN": {"on_each_member's_sign": {"agree": 2, "disagree": 0}, "on_each_pair's_order": {"agree": 1, "disagree": 0}, "mean_difference": 0.04, "mean_absolute_difference_as_percent_of_the_mean_size": 2.8, "mean_absolute_difference_in_changes_between_members_as_percent_of_their_mean_size": 10.0}, "HISS against r²SCAN": {"on_each_member's_sign": {"agree": 2, "disagree": 0}, "on_each_pair's_order": {"agree": 1, "disagree": 0}, "mean_difference": 0.17, "mean_absolute_difference_as_percent_of_the_mean_size": 12.0, "mean_absolute_difference_in_changes_between_members_as_percent_of_their_mean_size": 20.0}, "HSE06, relaxed against r²SCAN": {"on_each_member's_sign": {"agree": 2, "disagree": 0}, "on_each_pair's_order": {"agree": 1, "disagree": 0}, "mean_difference": 0.025, "mean_absolute_difference_as_percent_of_the_mean_size": 1.8, "mean_absolute_difference_in_changes_between_members_as_percent_of_their_mean_size": 15.0}}}, {"quantity": "the mean over cells of the formation energy at charge +2 at the top of the lowest way of hops across a cell, with the Fermi level at the conduction edge, in eV", "methods_and_checks": ["Plane-wave PAW DFT, in periodic amorphous cells of about 72 metal atoms that a learned potential quenched and r²SCAN relaxed. r²SCAN found the structures, and the hybrids are single points there. DD-PBE0 has 1/ε∞ of exact exchange, and HISS is a double range-separated hybrid. \"HSE06, relaxed\" is no single point, but has each structure converged again in HSE06. The hybrids ran only at each cell's weightiest sites and saddles, of which there are mostly 10 to 25. The ionised vacancy's lowest site is the lowest of a search with a short anneal, net of any lasting gain that was found in the glass, and without changes that span the cell, which can lie lower. A neutral form counts only if it keeps its electrons, though one that gives them to the conduction band may lie lower. The methods share their cells, so they can agree on a difference that is only the cells' scatter, and the margin is only about one standard error of a difference. A formation energy has the Fermi level at the same method's conduction edge, with the atoms at rest, counts O from ½O₂ and H from ½H₂, and has Kumagai and Oba's correction for a charge's images, as the mean over the cell's converged structures at that charge. The level is the Fermi level at which the lowest forms that were found at the two charges tie, wherever they lie in the cell. It's counted from that edge, so one in the gap is negative. We found no measured barrier or rate that is known to be this defect's, so these values are unchecked. Models of films' anneals and transistors' drift that were built on like calculations have missed their tests against measurements."], "members": [{"member": "In:Ga:Zn = 2:1:1, cooled at 10 K/ps", "note": "8 cells have it, and the standard error is about 0.09.", "r²SCAN": 2.94, "HSE06": 3.11, "DD-PBE0": 3.87, "HISS": 4.17, "HSE06, relaxed": 3.19}, {"member": "In:Ga:Zn = 1:2:1, cooled at 10 K/ps", "note": "8 cells have it, and the standard error is about 0.12.", "r²SCAN": 3.68, "HSE06": 3.94, "DD-PBE0": 4.89, "HISS": 4.97, "HSE06, relaxed": 4.0}], "agreement": {"margin": 0.16, "all methods": {"on_each_member's_sign": {"agree": 2, "disagree": 0}, "on_each_pair's_order": {"agree": 1, "disagree": 0}}, "HSE06 against r²SCAN": {"on_each_member's_sign": {"agree": 2, "disagree": 0}, "on_each_pair's_order": {"agree": 1, "disagree": 0}, "mean_difference": 0.215, "mean_absolute_difference_as_percent_of_the_mean_size": 6.5, "mean_absolute_difference_in_changes_between_members_as_percent_of_their_mean_size": 12.2}, "DD-PBE0 against r²SCAN": {"on_each_member's_sign": {"agree": 2, "disagree": 0}, "on_each_pair's_order": {"agree": 1, "disagree": 0}, "mean_difference": 1.07, "mean_absolute_difference_as_percent_of_the_mean_size": 32.3, "mean_absolute_difference_in_changes_between_members_as_percent_of_their_mean_size": 37.8}, "HISS against r²SCAN": {"on_each_member's_sign": {"agree": 2, "disagree": 0}, "on_each_pair's_order": {"agree": 1, "disagree": 0}, "mean_difference": 1.26, "mean_absolute_difference_as_percent_of_the_mean_size": 38.1, "mean_absolute_difference_in_changes_between_members_as_percent_of_their_mean_size": 8.1}, "HSE06, relaxed against r²SCAN": {"on_each_member's_sign": {"agree": 2, "disagree": 0}, "on_each_pair's_order": {"agree": 1, "disagree": 0}, "mean_difference": 0.285, "mean_absolute_difference_as_percent_of_the_mean_size": 8.6, "mean_absolute_difference_in_changes_between_members_as_percent_of_their_mean_size": 9.5}}}, {"quantity": "the mean over cells of log10 of D, in cm²/s, at 300 °C", "methods_and_checks": ["Plane-wave PAW DFT, in periodic amorphous cells of about 72 metal atoms that a learned potential quenched and r²SCAN relaxed. r²SCAN found the structures, and the hybrids are single points there. DD-PBE0 has 1/ε∞ of exact exchange, and HISS is a double range-separated hybrid. \"HSE06, relaxed\" is no single point, but has each structure converged again in HSE06. The hybrids ran only at each cell's weightiest sites and saddles, of which there are mostly 10 to 25. The ionised vacancy's lowest site is the lowest of a search with a short anneal, net of any lasting gain that was found in the glass, and without changes that span the cell, which can lie lower. A neutral form counts only if it keeps its electrons, though one that gives them to the conduction band may lie lower. The methods share their cells, so they can agree on a difference that is only the cells' scatter, and the margin is only about one standard error of a difference. D is the diffusivity of one defect of charge +2 on a cell's network of hops, and the barrier is that of the lowest way across it. D is the vacancy's, as the net flow of O that it carries, and not a tracer's. D at the edge is for the Fermi level at the conduction edge, if the ionised vacancy freely becomes the cell's lowest neutral one, which is assumed not to move. That one's hops would raise it, and a lower neutral form would lower it. It leaves out the charge +1, and the change in vibrations between those two. We found no measured barrier or rate that is known to be this defect's, so these values are unchecked. Models of films' anneals and transistors' drift that were built on like calculations have missed their tests against measurements."], "members": [{"member": "In:Ga:Zn = 2:1:1, cooled at 10 K/ps", "note": "8 cells have it, and the standard error is about 0.6.", "r²SCAN": -13.1}, {"member": "In:Ga:Zn = 1:2:1, cooled at 10 K/ps", "note": "8 cells have it, and the standard error is about 0.7.", "r²SCAN": -15.0, "HSE06": -15.0, "DD-PBE0": -15.2, "HISS": -16.0, "HSE06, relaxed": -15.0}]}, {"quantity": "the mean over cells of log10 of D at the edge, in cm²/s, at 300 °C", "methods_and_checks": ["Plane-wave PAW DFT, in periodic amorphous cells of about 72 metal atoms that a learned potential quenched and r²SCAN relaxed. r²SCAN found the structures, and the hybrids are single points there. DD-PBE0 has 1/ε∞ of exact exchange, and HISS is a double range-separated hybrid. \"HSE06, relaxed\" is no single point, but has each structure converged again in HSE06. The hybrids ran only at each cell's weightiest sites and saddles, of which there are mostly 10 to 25. The ionised vacancy's lowest site is the lowest of a search with a short anneal, net of any lasting gain that was found in the glass, and without changes that span the cell, which can lie lower. A neutral form counts only if it keeps its electrons, though one that gives them to the conduction band may lie lower. The methods share their cells, so they can agree on a difference that is only the cells' scatter, and the margin is only about one standard error of a difference. D is the diffusivity of one defect of charge +2 on a cell's network of hops, and the barrier is that of the lowest way across it. D is the vacancy's, as the net flow of O that it carries, and not a tracer's. D at the edge is for the Fermi level at the conduction edge, if the ionised vacancy freely becomes the cell's lowest neutral one, which is assumed not to move. That one's hops would raise it, and a lower neutral form would lower it. It leaves out the charge +1, and the change in vibrations between those two. We found no measured barrier or rate that is known to be this defect's, so these values are unchecked. Models of films' anneals and transistors' drift that were built on like calculations have missed their tests against measurements."], "members": [{"member": "In:Ga:Zn = 2:1:1, cooled at 10 K/ps", "note": "8 cells have it, and the standard error is about 0.8.", "r²SCAN": -13.1}, {"member": "In:Ga:Zn = 1:2:1, cooled at 10 K/ps", "note": "8 cells have it, and the standard error is about 0.9.", "r²SCAN": -15.0, "HSE06": -15.6}]}]}